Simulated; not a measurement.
{"formula": "K2GeOS2", "space_group": "C2/m", "property": "Bader charges", "method": {"name": "r²SCAN+rVV10, with Bader's analysis of the density", "program": "our DFT code", "known_error": "In our tests on over 100 crystals, our DFT code's and VASP's mean charges of an element differed by 0.01 e in the median, and by about 0.3 e at most, in perchlorates, where our DFT code's match a calculation with all the electrons."}, "notes": ["A Bader charge is not an oxidation state: in a salt it's usually smaller, and in an alloy it also counts how the atoms share the space.", "Our own script averages the atoms' charges, and gives any maximum of the density on a bond between two like atoms of a non-metal or metalloid to those atoms.", "The remaining notes are on the crystal's structure and ground state.", "The gap in r²SCAN+rVV10 is typically 20 to 30% too narrow, by our tests."], "structure": {"cell": {"a": 13.364, "b": 6.323, "c": 9.184, "beta": 130.12}, "sites": [["K", "4i", 0.0669, 0, 0.3133], ["K", "4i", 0.3137, 0, 0.1985], ["Ge", "4i", 0.385, 0, 0.8252], ["O", "4g", 0, 0.2973, 0], ["S", "4i", 0.2024, 0, 0.7707], ["S", "4i", 0.3817, 0, 0.5887]], "relaxed_in": "r²SCAN+rVV10", "starting_structure": "a calculated one, made by putting other elements into a structure from the Materials Project or the Crystallography Open Database and relaxing it with the learned potential PET-OMat"}, "values": {"mean_charges_e": {"K": 0.83, "Ge": 1.83, "O": -1.31, "S": -1.09}, "mean_basin_volumes_Å3": {"K": 21.9, "Ge": 11.3, "O": 19.9, "S": 36.6}}, "ground_state": {"method": "r²SCAN+rVV10", "program": "our DFT code", "energy_above_hull_meV_per_atom": 18, "magnetic_order": "none"}, "run_times": {"this_property": ["Our DFT code, r²SCAN+rVV10 single point with Bader charges (12 atoms, 144 k-points): 15 s on 16 vCPUs (Intel Xeon)."]}}